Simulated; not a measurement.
{"material": "A free film of hexagonal (P-3m1) La2O3 with (0001) faces, 6 layers of cations thick, in a 2×2 cell, at its crystal's own lattice, bare, doped with 1 × (1 Lu for La) in the cell", "series": ["A free film of hexagonal (P-3m1) La2O3 with (0001) faces, 6 layers of cations thick, in a 2×2 cell, at its crystal's own lattice, bare, doped with 1 × (a dopant's neutral group) in the cell. What changes is the dopant."], "method": "Plane-wave PAW DFT in VASP 6.6.1, with static nuclei and a 600 eV cutoff, on a neutral periodic film of La23LuO36 with 14 Å of vacuum and a dipole correction. It was cut from the crystal's r²SCAN+rVV10 structure (indexed on a cell of 3.927, 3.927 and 6.079 Å at 90.0°, 90.0° and 120.0°), with a face of 7.855 × 7.855 Å at 60.0°. The 4f shell of Lu is held in the core. Energies are on a 1×2 k-mesh that is shifted off Γ. Levels are on a 2×2 one with Γ, which can miss a band's edge, and so are HSE06's energies, as differences from r²SCAN+rVV10's. One-shot HSE06 is HSE06's energy and levels on r²SCAN+rVV10's orbitals, without self-consistency. There is no vibrational energy, substrate or electrode. The cell has 24 cation sites, 4 in each layer, so the dopants aren't dilute. At each depth the learned potential PET-MAD, with an electrostatic term of ours, searched their sites and surroundings, from the undoped film's r²SCAN+rVV10 structure. The dopants stay in the named layers of cations, or for an anion beside them, and anything that only balances their charge may lie about a layer further. The middle is only 2 layers under a face's, so it isn't the bulk. It is both central layers, which dopants may share, so the sign of the vacuum's step there can depend on which the search took. r²SCAN+rVV10 relaxed the lowest few, with every atom free and steps from PET-MAD, and the other functionals' values are single points on the lowest that keeps the phase, or failing that the lowest. For the solution energy the undoped film takes up 1 cation of bixbyite Lu2O3 and gives off 1 cation of hexagonal La2O3. By our own mark, a doped film keeps its phase if the bonds of the half of its cations that lie furthest from the dopants are, as vectors, within 0.16 Å of the undoped film's on average.", "known_errors": ["r²SCAN+rVV10's segregation energies, against 4 estimated from annealed surfaces (Y in ZrO2 and Al2O3, Ca in MgO and Mg in Al2O3): 143% off on average (our mark is 50%), and 3 are too large in size; 4 of 4 have the right sign. This missed our marks. Their trends across dopants, and the solution energies, are unchecked.", "The crystals' ionisation energies in HSE06, one-shot or self-consistent, against 9 from photoemission on oxides and GaN: 7% off on average (our mark is 10%), and 3 are too large in size; the changes between them are 71% off (mark 50%), and 24 of 27 go the right way. This missed our marks.", "A search with twice the effort, from another seed, found a lower form, by over 0.05 eV a cell, in 3 of 35 of the dopants' depths that keep their phase. The largest gain was 1.05 eV a cell, or 70% of their mean solution energy.", "In PBEsol, Quantum ESPRESSO's energies for each area differ from VASP's by 1.1% on average, in 82 of our bare films.", "On average over the 28 of our bare La2O3 films that had both, one-shot HSE06 differs from self-consistent HSE06 by 0.1% in the energy for each area, +0.13 eV (+2.4%) in the ionisation energy and +0.15 eV (+3.5%) in the gap.", "A dopant's own empty level may be further off. One-shot gaps are wider than self-consistent ones by 10% in TiO2, 32% in CeO2, and within 5% of them in our other compounds that had both.", "A doped film often has several nearly tied forms, and which is lowest can change the vacuum's step by 1 eV, or as much as its whole size."], "thickness_at_the_crystal's_density_nm": 1.82, "segregation_energy_eV_per_Lu": {"about": "The film's energy with the dopants there, over that with them in its middle.", "in the top layer": {"r²SCAN+rVV10": 0.408, "r²SCAN": 0.396, "PBEsol": 0.382, "LDA": 0.406, "one-shot HSE06": 0.36, "methods_agree_on_the_sign": "yes"}, "in the second layer": {"r²SCAN+rVV10": -0.165, "r²SCAN": -0.15, "PBEsol": -0.233, "LDA": -0.316, "one-shot HSE06": -0.199, "methods_agree_on_the_sign": "yes"}}, "about_the_edges": "Against the vacuum beside each face. The film's own edges are its last filled and first empty levels, wherever in the film they lie.", "the_undoped_film's_own_edges_eV": {"r²SCAN+rVV10": {"top": {"ionisation_energy": 5.73, "electron_affinity": 1.34}, "bottom": {"ionisation_energy": 5.73, "electron_affinity": 1.34}, "gap": 4.39}, "one-shot HSE06": {"top": {"ionisation_energy": 6.44, "electron_affinity": 0.96}, "bottom": {"ionisation_energy": 6.44, "electron_affinity": 0.96}, "gap": 5.48}}, "about_the_sites": "Coordinations are Hoppe's effective ones, with their weighted bond lengths, and charges are Bader's.", "with_the_dopants": {"in the top layer": {"search": "PET-MAD relaxed 201 starts, of which 0 left the phase, and r²SCAN+rVV10 relaxed 3. Of PET-MAD's starts, 3 came from the forms that like dopants or hosts take. The others ended +0.00 and +0.02 eV from this one.", "r²SCAN+rVV10_change_in_the_bonds_far_from_them_A": 0.03, "that_change_in_each_layer_from_the_top_A": [0.26, 0.18, 0.06, 0.04, 0.02, 0.03], "solution_energy_eV_per_Lu": {"r²SCAN+rVV10": 1.12, "r²SCAN": 1.129, "PBEsol": 1.071, "LDA": 1.14, "one-shot HSE06": 1.151, "methods_agree_on_the_sign": "yes"}, "change_from_the_undoped_film_in_the_top's_vacuum_over_the_bottom's_eV": {"r²SCAN+rVV10": -0.18, "r²SCAN": -0.19, "PBEsol": -0.18, "LDA": -0.18}, "the_film's_own_edges_eV": {"r²SCAN+rVV10": {"top": {"ionisation_energy": 5.44, "electron_affinity": 1.28}, "bottom": {"ionisation_energy": 5.63, "electron_affinity": 1.47}, "gap": 4.16}, "one-shot HSE06": {"top": {"ionisation_energy": 6.16, "electron_affinity": 1.15}, "bottom": {"ionisation_energy": 6.34, "electron_affinity": 1.33}, "gap": 5.01}}, "r²SCAN+rVV10_sites": [{"what": "Lu", "depth_under_the_top_layer_A": 0.11, "coordination": 5.9, "bond_A": 2.324, "bader_charge_e": 2.12}]}, "in the second layer": {"search": "PET-MAD relaxed 177 starts, of which 0 left the phase, and r²SCAN+rVV10 relaxed 3. Of PET-MAD's starts, 3 came from the forms that like dopants or hosts take. The others ended +0.00 and +0.00 eV from this one.", "r²SCAN+rVV10_change_in_the_bonds_far_from_them_A": 0.01, "that_change_in_each_layer_from_the_top_A": [0.27, 0.24, 0.04, 0.02, 0.01, 0.0], "solution_energy_eV_per_Lu": {"r²SCAN+rVV10": 0.548, "r²SCAN": 0.583, "PBEsol": 0.455, "LDA": 0.418, "one-shot HSE06": 0.592, "methods_agree_on_the_sign": "yes"}, "change_from_the_undoped_film_in_the_top's_vacuum_over_the_bottom's_eV": {"r²SCAN+rVV10": 0.06, "r²SCAN": 0.06, "PBEsol": 0.05, "LDA": 0.06}, "the_film's_own_edges_eV": {"r²SCAN+rVV10": {"top": {"ionisation_energy": 5.55, "electron_affinity": 1.41}, "bottom": {"ionisation_energy": 5.49, "electron_affinity": 1.36}, "gap": 4.13}, "one-shot HSE06": {"top": {"ionisation_energy": 6.26, "electron_affinity": 0.92}, "bottom": {"ionisation_energy": 6.21, "electron_affinity": 0.87}, "gap": 5.34}}, "r²SCAN+rVV10_sites": [{"what": "Lu", "depth_under_the_top_layer_A": 2.92, "coordination": 6.7, "bond_A": 2.313, "bader_charge_e": 2.11}]}, "in the middle": {"search": "PET-MAD relaxed 176 starts, of which 0 left the phase, and r²SCAN+rVV10 relaxed 1. Of PET-MAD's starts, 2 came from the forms that like dopants or hosts take.", "r²SCAN+rVV10_change_in_the_bonds_far_from_them_A": 0.04, "that_change_in_each_layer_from_the_top_A": [0.04, 0.04, 0.13, 0.09, 0.04, 0.04], "solution_energy_eV_per_Lu": {"r²SCAN+rVV10": 0.713, "r²SCAN": 0.733, "PBEsol": 0.688, "LDA": 0.734, "one-shot HSE06": 0.791, "methods_agree_on_the_sign": "yes"}, "change_from_the_undoped_film_in_the_top's_vacuum_over_the_bottom's_eV": {"r²SCAN+rVV10": -0.23, "r²SCAN": -0.23, "PBEsol": -0.22, "LDA": -0.22}, "the_film's_own_edges_eV": {"r²SCAN+rVV10": {"top": {"ionisation_energy": 5.49, "electron_affinity": 1.31}, "bottom": {"ionisation_energy": 5.72, "electron_affinity": 1.55}, "gap": 4.18}, "one-shot HSE06": {"top": {"ionisation_energy": 6.24, "electron_affinity": 0.93}, "bottom": {"ionisation_energy": 6.47, "electron_affinity": 1.16}, "gap": 5.31}}, "r²SCAN+rVV10_sites": [{"what": "Lu", "depth_under_the_top_layer_A": 5.89, "coordination": 4.9, "bond_A": 2.24, "bader_charge_e": 2.09}]}}, "r²SCAN+rVV10_structure_with_the_dopants_in_the_second_layer": {"cell_A": [[7.855, 0.0, 0.0], [3.927, 6.803, 0.0], [0.0, 0.0, 30.5]], "fractional_positions": {"O": "0.3301 0.3332 0.7707; 0.8258 0.8289 0.7534; 0.8259 0.3419 0.7533; 0.3389 0.8289 0.7532; 0.0506 0.4735 0.6927; 0.4696 0.0540 0.6926; 0.4701 0.4725 0.6926; 0.9966 0.9999 0.6863; 0.6633 0.6666 0.6346; 0.1704 0.1742 0.6243; 0.1710 0.6520 0.6243; 0.6487 0.1736 0.6242; 0.3322 0.8324 0.5681; 0.8287 0.3355 0.5681; 0.8292 0.8319 0.5681; 0.3300 0.3333 0.5676; 0.4984 0.9966 0.4977; 0.4981 0.5018 0.4977; 0.9931 0.5015 0.4977; 0.9967 0.0000 0.4970; 0.1639 0.1672 0.4272; 0.6623 0.1672 0.4271; 0.1636 0.6656 0.4271; 0.6631 0.6667 0.4269; 0.8303 0.3329 0.3688; 0.3293 0.8335 0.3687; 0.8300 0.8335 0.3686; 0.3301 0.3334 0.3686; 0.4973 0.5001 0.2986; 0.9964 0.0003 0.2986; 0.9966 0.4996 0.2985; 0.4961 0.0000 0.2985; 0.1631 0.6667 0.2295; 0.6630 0.1667 0.2294; 0.6631 0.6669 0.2293; 0.1630 0.1667 0.2293", "La": "0.6448 0.1759 0.7407; 0.1727 0.6480 0.7407; 0.1727 0.1759 0.7406; 0.6637 0.6666 0.7352; 0.3187 0.8393 0.6467; 0.8352 0.3218 0.6466; 0.8362 0.8385 0.6466; 0.6632 0.6666 0.5469; 0.1647 0.1685 0.5462; 0.1651 0.6634 0.5462; 0.6601 0.1680 0.5462; 0.8302 0.3332 0.4488; 0.3297 0.8334 0.4488; 0.8299 0.8333 0.4487; 0.3300 0.3333 0.4482; 0.6629 0.6665 0.3472; 0.1631 0.1666 0.3471; 0.6635 0.1668 0.3470; 0.1630 0.6669 0.3470; 0.3296 0.3332 0.2492; 0.8297 0.8334 0.2492; 0.3300 0.8335 0.2492; 0.8297 0.3336 0.2492", "Lu": "0.3302 0.3332 0.6435"}}, "run_times": ["a crystal's r²SCAN+rVV10 relaxation in VASP, with steps from PET-MAD (5 atoms): 461 s on 8 vCPUs (AMD EPYC).", "a search of the faces with the learned potential PET-MAD, 4 runs (15 to 60 atoms): 76 to 235 s each on 16 vCPUs (AMD EPYC, Intel Xeon).", "a film's r²SCAN+rVV10 relaxation in VASP, with steps from PET-MAD (15 atoms): 491 s on 8 vCPUs (Intel Xeon).", "a film's r²SCAN+rVV10 relaxation in VASP, with steps from PET-MAD, 20 runs (60 atoms): 1,336 to 4,334 s each on 16 vCPUs (AMD EPYC, Intel Xeon).", "a search of the dopants' sites with the learned potential PET-MAD, 6 runs (60 atoms): 124 to 262 s each on 32 vCPUs (AMD EPYC, Intel Xeon).", "a search of the dopants' sites with the learned potential PET-MAD, 3 runs (60 atoms): 71 to 330 s each on 8 vCPUs (AMD EPYC).", "a film's single points in VASP, in r²SCAN+rVV10, r²SCAN, PBEsol and the LDA, with Bader's charges by critic2, 4 runs (60 atoms): 2,416 to 7,319 s each on 16 vCPUs (AMD EPYC, Intel Xeon).", "a film's one-shot HSE06 single point in VASP, after one in r²SCAN+rVV10, 4 runs (60 atoms): 1,659 to 3,502 s each on 32 vCPUs (AMD EPYC, Intel Xeon).", "a crystal's single points in VASP, in r²SCAN+rVV10, r²SCAN, PBEsol and the LDA, with Bader's charges by critic2, 2 runs (5 to 20 atoms): 186 to 705 s each on 8 vCPUs (AMD EPYC).", "a crystal's one-shot HSE06 single point in VASP, after one in r²SCAN+rVV10, 2 runs (20 to 40 atoms): 252 to 975 s each on 16 vCPUs (AMD EPYC).", "a crystal's r²SCAN+rVV10 relaxation in VASP, with steps from PET-MAD (40 atoms): 1,282 s on 32 vCPUs (Intel Xeon).", "a crystal's single points in VASP, in r²SCAN+rVV10, r²SCAN, PBEsol and the LDA, with Bader's charges by critic2 (40 atoms): 1,402 s on 32 vCPUs (Intel Xeon).", "a crystal's one-shot HSE06 single point in VASP, after one in r²SCAN+rVV10 (5 atoms): 155 s on 8 vCPUs (AMD EPYC)."]}